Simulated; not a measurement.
{"formula": "KIn5Cl6", "space_group": "C2/m", "property": "relaxed structure and formation energy", "method": {"name": "r²SCAN+rVV10", "program": "dft"}, "notes": ["The hull is built from a list of measured and predicted phases of these elements, in the same method. Most of those were relaxed by a learned potential and then loosely by DFT, which in a few left the potential's cell as it was.", "A label such as In1 counts that element's sites, in the structure's order.", "The formation energy is relative to bcc K, fcc In and Cl₂ molecules.", "Our list of phases has no other structure of this formula, so none was compared.", "The gap of a halide in r²SCAN+rVV10 is typically 25 to 35% too narrow, by our tests."], "caution": "Some of these results are doubtful; see the notes after them.", "values": {"formation_energy_eV_per_atom": -1.162, "energy_above_hull_meV_per_atom": 76, "cohesive_energy_eV_per_atom": 3.0, "band_gap_eV": 1.37, "gap_is_direct": false, "least_direct_gap_eV": 1.42, "density_g_per_cm3": 3.86, "volume_Å3_per_atom": 29.62, "magnetic_order": "none", "dimensions_of_bonding": 3, "is_polar": false, "nearest_neighbours_Å": {"In–Cl": 2.9, "K–Cl": 2.98}, "neighbours": {"K": "6 Cl (4 at 2.98 and 2 at 3.18 Å) [KCl₆ octahedron, angles 81 to 99°]", "In1": "6 Cl (2 at 3.05 and 4 at 3.61 Å, the nearest two 180° apart) and 2 In at 3.53 Å", "In2": "4 Cl (2 at 2.90 and 2 at 3.07 Å) and 1 In at 3.42 Å [InCl₄, all to one side, with angles of 79, 91, 93 and 166°; 2 more Cl at 3.67 Å]", "In3": "6 Cl (2 at 2.90, 2 at 3.08 and 2 at 3.27 Å) and 1 In at 3.53 Å", "Cl1": "3 In (2 at 2.90 and 1 at 3.05 Å) and 1 K at 3.18 Å", "Cl2": "5 In at 2.90 to 3.61 Å and 1 K at 2.98 Å"}, "lowest_mixture_of_other_formulas": [{"formula": "In7Cl9", "space_group": "Pa-3", "share_of_atoms": 0.444, "formation_energy_eV_per_atom": -1.137, "structure_is_from": "the Materials Project"}, {"formula": "KInCl3", "space_group": "P-3", "share_of_atoms": 0.417, "formation_energy_eV_per_atom": -1.758, "structure_is_by_analogy": true}, {"formula": "In", "share_of_atoms": 0.139}], "energy_above_that_mixture_meV_per_atom": 76}, "structure": {"cell": {"a": 7.9, "b": 11.594, "c": 7.892, "beta": 100.39}, "sites": [["K", "2a", 0, 0, 0], ["In", "2d", 0, 0.5, 0.5], ["In", "4g", 0, 0.3523, 0], ["In", "4h", 0, 0.1957, 0.5], ["Cl", "4i", 0.185, 0, 0.6735], ["Cl", "8j", 0.2104, 0.1808, 0.2076]], "relaxed_in": "r²SCAN+rVV10", "before_relaxation": {"source": "a calculated one from the Alexandria database", "space_group": "C2/m", "cell": {"a": 7.871, "b": 13.666, "c": 7.889, "beta": 109.49}, "sites": [["K", "2a", 0, 0, 0], ["In", "2d", 0, 0.5, 0.5], ["In", "4g", 0, 0.3323, 0], ["In", "4h", 0, 0.1655, 0.5], ["Cl", "4i", 0.2428, 0, 0.7473], ["Cl", "8j", 0.2452, 0.1643, 0.2445]]}}, "notes_on_the_results": {"notes": ["DFT reaches this structure both by itself and after a learned potential has taken the relaxation's first steps. No distortion of lower symmetry was looked for, except any that an order of spins or orbitals brings, so the crystal may be unstable against one.", "The crystal's relaxation moved far from the starting structure.", "Through its 6 Cl, In1 shares edges with 6 In, and corners with 8 In (In–Cl–In 80 to 172°). Through its 4 Cl, In2 shares edges with 4 In, and corners with 8 In (In–Cl–In 80 to 172°). Through its 6 Cl, In3 shares edges with 8 In, and corners with 4 In (In–Cl–In 111 to 164°). That count leaves out K.", "No moments survive from a start with parallel spins.", "The band gap is indirect, from the zone-boundary point k = (0.5, 0.5, −0.5) to Γ. The least direct gap lies at Γ. Here k is in the reciprocal axes of the conventional cell."], "on_the_method": {"known_error": "On compounds with a large volume per atom in our tests, it missed measured formation enthalpies by 0.06 eV per atom and volumes by 1.7% on average. Its competing phases and elements may have used any of our builds. Put on one zero, their energies agreed within 0.13 meV per atom in nine of ten, but about one magnetic run in fifty ended in another state."}}, "run_times": {"relaxation_and_ground_state": ["The learned potential PET-MAD, first guess at the structure, which DFT may not use (12 atoms): 11 s on 4 vCPUs (Intel Xeon).", "r²SCAN+rVV10 single point, 2 runs (12 atoms, 3×3×3 k-mesh, spin-polarised): 14 to 15 s each on 4 vCPUs (Intel Xeon).", "r²SCAN+rVV10 relaxation, 4 runs (12 atoms): from 8 s (24 k-points, 6 steps) to 20 s (3×3×3 k-mesh, 10 steps) on 16 vCPUs (Intel Xeon), summing to 53 s.", "r²SCAN+rVV10 relaxation (12 atoms, 16 k-points, 2 steps): 13 s on 4 vCPUs (Intel Xeon).", "r²SCAN+rVV10 single point with band energies (12 atoms, 24 k-points, bands at 75 k-points): 14 s on 16 vCPUs (Intel Xeon).", "r²SCAN+rVV10 single point with band energies (12 atoms, 24 k-points, bands at 13 k-points): 11 s on 4 vCPUs (Intel Xeon).", "Together these used 22 vCPU-minutes."]}}